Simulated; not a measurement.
{"formula": "Mn5Rh6Zn", "space_group": "Immm", "property": "orbital make-up of the electronic states", "method": {"name": "r²SCAN, with Löwdin's projections of the states", "program": "our DFT code", "known_error": "In our tests on 61 crystals, our DFT code and VASP agreed within 0.05 eV on a centre and 1 point on a share nine times in ten, but another choice of orbitals often changes a share by 10 to 60% of itself, and typically moves a centre by 0.1 eV, or by 0.3 for an early metal's d and 0.7 for a metal's p."}, "notes": ["Our DFT code projects the states on free atoms' orbitals, made orthogonal by Löwdin's method, and our own script averages over energy, so counts and shares are approximate.", "A shell's centre is the mean energy of the middle 80% of its filled states, over all its element's atoms, and its marks are the means around their 10% and 90% points. Its count includes its share of the bonds, so a formally empty shell has one too.", "In our tests against measurement (in arXiv:1505.05245 and arXiv:2007.11150), r²SCAN put the d states of Zn and Cd 1.6 to 3.2 eV too high.", "Energies are from the Fermi level, and states are counted down to −12 eV, or −17 for Zn 3d. A shell may have gaps between its marks, so its centre is a mean and needn't be a level. Weight in a distant band can pull a mark far out, and the centre too.", "Densities of states are of both spins, and are converged to about 5%, except beside narrow peaks and in dips. Those at the Fermi level are averaged over about 0.1 eV, so beside a steep edge they take in its tail.", "The rest of the states lies in shells that aren't named, such as most elements' outer s, or in no orbital, as between the atoms. Most metals' empty p shells aren't projected on, so their neighbours' counts and shares take in part of that weight.", "The remaining notes are on the crystal's structure and ground state.", "r²SCAN can give a metal moments that are too large, or that the real one lacks, and can choose the wrong order.", "r²SCAN's large moments on Mn made several metals' volumes over 5% too large in our tests."], "values": {"filled_shells": {"Mn 3d": {"electrons_per_atom": 5.5, "centre_eV": -2.81, "lower_mark_eV": -4.6, "upper_mark_eV": -0.9}, "Rh 4d": {"electrons_per_atom": 8.5, "centre_eV": -2.54, "lower_mark_eV": -4.6, "upper_mark_eV": -0.8}, "Zn 3d": {"electrons_per_atom": 10.0, "centre_eV": -6.85, "lower_mark_eV": -6.9, "upper_mark_eV": -6.1}}, "states_at_the_fermi_level_per_eV_per_atom": 0.68, "mean_states_per_eV_per_atom_in_ranges_from_the_fermi_level": {"−1.5 to 0 eV": 1.18, "−0.3 to 0 eV": 0.66, "0 to 0.3 eV": 0.61, "0 to 1.5 eV": 0.38}, "shares_at_the_fermi_level_percent": {"Rh 4d": 59, "Mn 3d": 27, "the rest": 14}, "states_at_the_fermi_level_per_eV_per_atom_of_its_element": {"Mn 3d": 0.44, "Rh 4d": 0.8, "Zn 3d": 0.016}}, "structure": {"cell": {"a": 4.239, "b": 6.131, "c": 12.763}, "sites": [["Mn", "2a", 0, 0, 0], ["Mn", "4i", 0, 0, 0.334], ["Mn", "4j", 0.5, 0, 0.1655], ["Rh", "4h", 0, 0.2491, 0.5], ["Rh", "8l", 0, 0.2498, 0.168], ["Zn", "2d", 0.5, 0, 0.5]], "relaxed_in": "r²SCAN", "starting_structure": "a calculated one from the Alexandria database"}, "ground_state": {"method": "r²SCAN", "program": "our DFT code", "energy_above_hull_meV_per_atom": 2, "magnetic_order": "antiferromagnetic"}, "notes_on_the_results": {"notes": ["Within 1.5 eV of the Fermi level the density of states, per eV and atom and averaged over about 0.1 eV, is highest (2.06) at the lower end of that range. Within 1.5 eV of the Fermi level it is lowest (0.22) at +1.30 eV."]}, "run_times": {"this_property": ["Our DFT code, r²SCAN single point with density of states (24 atoms, 162 k-points, 1,056-point k-mesh for the density of states, spin-polarised): 3.1 min on 16 vCPUs (AMD EPYC)."]}}